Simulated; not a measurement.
{"formula": "La4Si2O7Se3", "space_group": "I4_1/amd", "property": "doping limits", "method": {"name": "r²SCAN supercells of the charged native defects, at one k-point, corrected for their size, and set against HSE06's band edges", "program": "VASP 6.6.1, with our DFT code for the band edges and the permittivity, and pydefect 0.10.1 for the correction", "known_error": "Where two crystals' limits differed by 0.75 eV or more, the one with the lower value had reached the higher measured carrier density in 26 of 26 p-type pairs, mostly against three oxides, and 36 of 47 n-type ones, and in wide gaps the limits can be too hopeful by 0.7 eV or more."}, "notes": ["The limits are from vacancies of La, Si, O and Se; the vacancy of a whole Si₂O₇ ion; interstitial La, Si, O and Se; the antisites O on La, O on Si, Se on La, Se on Si, La on O, La on Se, Si on O, Si on La and Si on Se. Net charges are in brackets, with any spin. With its electrons paired, each is taken at its usual charges, or, if it has none, at growing charges of both signs, up to one that is too great for it, and beyond 4 only as far as its ions' full charges lead. Unpaired electrons are tried where one of those states has a level for them. A listed state needn't be the defect's stable one anywhere in the gap, and at a high charge may include carriers that the host traps beside it. No molecular ion was calculated as an interstitial. The supercell has 64 atoms, and its images lie 11.4 Å apart. There, at one mean-value k-point, away from Γ, VASP relaxed 192 defect structures with PBEsol, and then, with r²SCAN, each defect's best at each charge that it held. A relaxation stops, often at its first step in the second functional, once it is predicted to gain under 4 meV more in the first or 8 meV in the second, and that gain is counted. One that runs out of steps may have up to 50 meV left. The size correction (after Kumagai and Oba) uses a static permittivity of 17.6 to 18.1 by axis.", "A limit is the Fermi level at which the first of these native defects costs nothing, and says nothing of whether a dopant dissolves or is shallow.", "The remaining notes are on the crystal's structure and ground state.", "The gap in r²SCAN is typically 20 to 30% too narrow, by our tests."], "caution": "Some of these results are doubtful; see the notes after them.", "values": {"host_band_gap_eV": 3.33, "p_type_limit_above_valence_band_eV": 0.3, "n_type_limit_below_conduction_band_eV": 0.76, "growth_for_these_limits": "the best for each doping", "are_only_lower_bounds": true}, "structure": {"origin_choice": 2, "cell": {"a": 12.307, "c": 14.75}, "sites": [["La", "16g", 0.1719, 0.4219, 0.875], ["La", "16h", 0, 0.0094, 0.3343], ["Si", "16h", 0, 0.1266, 0.0944], ["O", "8e", 0, 0.25, 0.1376], ["O", "16h", 0, 0.0274, 0.1698], ["O", "32i", 0.1155, 0.1098, 0.0421], ["Se", "4a", 0, 0.75, 0.125], ["Se", "4b", 0, 0.25, 0.375], ["Se", "16f", 0.3529, 0, 0]], "relaxed_in": "r²SCAN", "starting_structure": "a calculated one from the Materials Project"}, "ground_state": {"method": "r²SCAN", "program": "our DFT code", "energy_above_hull_meV_per_atom": 0, "magnetic_order": "none"}, "notes_on_the_results": {"notes": ["Aligned by the mean electrostatic potential, HSE06's valence-band top lies 0.29 eV below r²SCAN's, and its conduction-band bottom 0.32 eV above r²SCAN's, whose gap is 2.73 eV with the supercell's settings. The chemical potentials are bounded by the crystal's competing phases, calculated in our DFT code with r²SCAN at 0 K, and by O₂ at 1000 K and 1 bar, with free energies from CODATA and the NIST-JANAF tables. Any lower form of its own formula is ignored.", "p-type limit: 0.30 eV, counted from the valence-band top into the gap. With the Fermi level there, the Se vacancy (2+) costs nothing. This is in the growth that favours p-type doping most, with chemical potentials, counted from the elements at 0 K, of −5.69 eV for La, −2.99 eV for Si, −3.04 eV for O and −0.18 eV for Se, in equilibrium with solid SiO₂ from the Materials Project, solid La₂SiO₄Se from the Materials Project and solid LaSe₂ from the Materials Project.", "In that growth, with the Fermi level at the valence-band top, the formation energies, in the order in which the donors would pin it, are −0.60 eV for the Se vacancy (2+), 0.45 eV for the O vacancy (2+), 1.69 eV for the Si₂O₇ vacancy (6+), 2.15 eV for the Si₂O₇ vacancy (7+, spin 1/2), 1.68 eV for interstitial Si (4+), 2.53 eV for La on O (5+), 2.96 eV for the Si₂O₇ vacancy (5+, spin 1/2), 3.62 eV for La on Se (5+), 4.37 eV for Si on O (6+), 2.48 eV for interstitial La (3+), 4.39 eV for Si on O (5+, spin 1/2), 2.76 eV for interstitial Si (3+, spin 1/2), 3.72 eV for La on O (4+, spin 1/2), 3.73 eV for Si on O (4+), 4.60 eV for La on Se (4+, spin 1/2), 1.41 eV for the Se vacancy (+, spin 1/2), 4.93 eV for La on O (3+), 5.05 eV for O on La (3+), 5.48 eV for Si on O (3+, spin 1/2), 5.81 eV for La on Se (3+, spin 1), 4.27 eV for interstitial La (2+, spin 1/2), 2.20 eV for the O vacancy (+, spin 1/2), 4.82 eV for Si on O (2+), 2.43 eV for Se on La (+), 5.02 eV for O on La (2+, spin 1/2), 6.44 eV for La on O (2+, spin 1/2), 3.28 eV for Si on La (+), 7.44 eV for La on Se (2+, spin 1/2), 5.79 eV for Si on O (+, spin 1/2), 7.87 eV for La on O (+), 9.91 eV for La on Se (+, spin 1) and 10.79 eV for O on Si (+, spin 1/2). Where a defect costs more at a greater charge, by these energies it never takes that charge with the Fermi level in the gap. For O on La (+) there is only a rough estimate from PBEsol, by which it would pin the Fermi level later. Around the Se vacancy (2+), its 4 nearest La (at first 2.99 Å away) move about 0.15 Å outwards, its 12 nearest O (at first 3.33 to 3.48 Å away) move about 0.15 Å inwards, and its 4 nearest Si (at first 3.57 Å away) move about 0.1 Å inwards.", "n-type limit: 0.76 eV, counted from the conduction-band bottom into the gap. With the Fermi level there, the La vacancy (3−) costs nothing. This is in the growth that favours n-type doping most, with chemical potentials, counted from the elements at 0 K, of −3.20 eV for La, 0.00 eV for Si, −4.63 eV for O and −1.78 eV for Se, in equilibrium with elemental Si, solid La₂Se₃ (structure by analogy) and solid La₂SiO₄Se from the Materials Project. The limit depends on how stable solid La₂Se₃ really is, for which only a predicted structure was used.", "In that growth, with the Fermi level at the conduction-band bottom, the formation energies, in the order in which the acceptors would pin it, are −2.27 eV for the La vacancy (3−), −1.29 eV for the Si vacancy (4−), −0.38 eV for interstitial O (2−), −0.51 eV for O on La (5−), −0.37 eV for Se on La (5−), −0.44 eV for O on Si (6−), 0.35 eV for Se on La (4−, spin 1/2), 0.50 eV for Se on La (3−), 0.71 eV for O on La (4−, spin 1/2), 0.36 eV for Si on O (2−), 1.17 eV for O on Si (5−, spin 1/2), 0.50 eV for Si on Se (2−), 1.26 eV for O on La (3−), 1.13 eV for interstitial Se (2−), 3.39 eV for O on Si (4−), 3.83 eV for Si on O (4−), 2.95 eV for Si on O (3−, spin 1/2), 2.35 eV for Se on La (2−, spin 1/2), 4.83 eV for O on Si (3−, spin 1/2), 1.68 eV for Si on Se (−, spin 1/2), 1.71 eV for Si on O (−, spin 1/2), 3.67 eV for O on La (2−, spin 1/2), 5.68 eV for La on O (3−), 2.32 eV for interstitial Se (−, spin 1/2), 7.75 eV for La on Se (3−), 5.82 eV for La on O (2−, spin 1/2), 6.86 eV for O on Si (2−), 7.67 eV for La on Se (2−, spin 1/2), 4.27 eV for Se on La (−), 5.14 eV for La on O (−), 7.17 eV for O on La (−) and 7.81 eV for La on Se (−). Where a defect costs more at a greater charge, by these energies it never takes that charge with the Fermi level in the gap. For a lower form of O on La (5−) and a lower form of O on Si (4−) there is only a rough estimate from PBEsol, by which each would pin the Fermi level later. Around the La vacancy (3−), its 3 nearest O (at first 2.44 to 2.55 Å away) move about 0.35 Å outwards.", "HSE06 often falls short in a gap this wide. DD-RSH-CAM, a hybrid whose exact exchange follows the crystal's screening in r²SCAN, puts the band edges 3.9 eV apart, by our DFT code and without spin–orbit coupling. In oxides that is often 0.5 eV or more too wide. With its edges in place of HSE06's, the same defects would give a p-type limit of 0.55 eV and an n-type limit of 1.07 eV. In our tests on four oxides and nitrides, published n-type limits lay within about 0.2 eV of DD-RSH-CAM's, and three p-type ones between the two hybrids'.", "The O vacancy (3+), O on Si (2+), Se on La (3+), Se on La (2+), Se on Si (2+), Se on Si (+) and the La vacancy (2−) are left out, since each doesn't hold that charge here, and takes electrons from the valence band or from distant atoms. The Se vacancy (2−) and the Se vacancy (−) are left out, since each doesn't hold that charge here, and gives electrons to the conduction band or to distant atoms. Whether a defect holds a charge was tested only in PBEsol or r²SCAN, so a state that is left out might be held with the Fermi level between r²SCAN's band edge and HSE06's. One of the runs for each of O on Si (2+), La on O (5+), O on La (−) and O on La (5−) gave no usable energy, so a cheaper form may have been missed. A hole or an electron in a wide orbital that is made of a band's own states is taken to move with that band's edge from r²SCAN to HSE06. The formation energies above include that change, which is 0.63 eV for Si on O (4−).", "A self-trapped hole in the perfect crystal, which isn't counted here, costs nothing with the Fermi level 0.52 eV above the valence-band top, so by this method it pins the Fermi level there first."]}, "run_times": {"this_property": ["Our DFT code, r²SCAN single point (64 atoms, 2×2×2 k-mesh): 23 s on 4 vCPUs (AMD EPYC).", "Our DFT code, HSE06 single point with band energies (64 atoms, 2×2×2 k-mesh, bands at 1 k-point): 14 min on 32 vCPUs (AMD EPYC).", "Our DFT code, r²SCAN single point with band energies (64 atoms, 16 k-points, bands at 4 k-points): 23 s on 16 vCPUs (AMD EPYC).", "Our DFT code, r²SCAN DFPT Γ-point phonons, permittivity and Born charges with their ground state (64 atoms, 16 k-points, further k-points of its own for the field's response): 5.2 min on 16 vCPUs (AMD EPYC).", "pydefect, finite-size charge corrections, 255 runs: 1 to 5 s each on 4 vCPUs, summing to 10 min.", "Our DFT code, r²SCAN DFPT permittivity and Born charges with their ground state (64 atoms, 16 k-points, further k-points of its own for the field's response): 5 s on one H100 GPU.", "Our DFT code, RPA@r²SCAN dielectric matrix at one q-point with its ground state (64 atoms, 1 k-point, 4,660 empty bands, 100 eV screening cutoff): 18 min on 16 vCPUs (AMD EPYC).", "Our DFT code, DD-RSH-CAM single point (64 atoms, 2×2×2 k-mesh): 7.4 min on 32 vCPUs (AMD EPYC).", "Our DFT code, DD-RSH-CAM's screened stand-in single point with band energies (64 atoms, 2×2×2 k-mesh, bands at 1 k-point): 8.8 min on 32 vCPUs (AMD EPYC).", "Its runs, timed or not, include those on the perfect crystal, and any on an element, but not those behind its hull of competing phases."]}}